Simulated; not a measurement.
{"formula": "CoPdO2", "space_group": "R-3m", "property": "relaxed structure and ground state", "method": {"name": "PBE", "program": "dft", "in_general": "The crystal is relaxed with density functional theory in a plane-wave PAW code, using PBE, a GGA functional, with spin. DFT starts from a learned potential's guess (PET-MAD or PET-OMat) where that lies near the starting structure, and from the starting structure too where the guess goes far. A few collinear magnetic orders are tried wherever a moment survives, and the relaxation keeps the starting symmetry unless such an order lowers it. All this is at 0 K, for perfectly ordered crystals, without zero-point energy, spin–orbit coupling, a Hubbard U or long-range dispersion forces."}, "values": {"volume_Å3_per_atom": 10.54, "density_g_per_cm3": 7.77, "formation_energy_eV_per_atom": -0.84, "band_gap_eV": 0.0, "magnetic_order": "none"}, "structure": {"cell": {"a": 2.862, "c": 17.837}, "sites": [["Co", "3a", 0, 0, 0], ["Pd", "3b", 0, 0, 0.5], ["O", "6c", 0, 0, 0.3872]], "relaxed_in": "PBE", "starting_structure": "a calculated one from the Materials Project", "before_relaxation": {"space_group": "R-3m", "cell": {"a": 2.863, "c": 17.873}, "sites": [["Co", "3a", 0, 0, 0], ["Pd", "3b", 0, 0, 0.5], ["O", "6c", 0, 0, 0.3875]]}}, "notes_on_the_results": {"notes": ["Relaxed CoPdO₂: space group R-3m, 4 atoms in the primitive cell, 10.54 Å³ per atom, 7.77 g/cm³", "Neighbours: Co has 6 O at 1.91 Å [CoO₆ octahedron, angles 83 to 97°]. Pd has 2 O at 2.01 Å (180° apart) and 6 Pd at 2.86 Å. O has 3 Co at 1.91 Å and 1 Pd at 2.01 Å. The shortest Co–Co distance is 2.86 Å and Co–Pd 3.40 Å.", "Formation energy: −0.840 eV per atom, from ferromagnetic hcp Co (space group P6_3/mmc), fcc Pd (space group Fm-3m) and O₂ molecules.", "Magnetism: no moments. No lower state came from starting with parallel or opposed spins. The first, coarse run had moments, which died in the relaxation.", "Band gap (PBE): none, so it is a metal. The density of states at the Fermi level, averaged over about 0.1 eV, is 0.18 per eV per atom."]}, "run_times": {"this_calculation": ["PBE single point, 20 runs: from 4 s (4 atoms, 400 k-points, spin-polarised, light settings) to 13 s (8 atoms, 200 k-points, spin-polarised, light settings) on 4 vCPUs, summing to 2.5 min.", "PBE relaxation, 2 runs (4 atoms, 1,323 k-points, spin-polarised): 11 s (7 steps) and 17 s (5 steps) on 4 vCPUs.", "PBE relaxation (4 atoms, 6,125 k-points, 4 steps): 8 s on 16 vCPUs (AMD EPYC).", "PBE single point with band energies (4 atoms, 1,323 k-points, bands at 582 k-points): 8 s on 4 vCPUs (AMD EPYC).", "Together these used 14 vCPU-minutes."]}}